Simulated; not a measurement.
{"formula": "V6AuSb", "space_group": "Pm-3", "property": "orbital make-up of the electronic states", "method": {"name": "r²SCAN, with Löwdin's projections of the states", "program": "our DFT code", "known_error": "In our tests on 61 crystals, our DFT code and VASP agreed within 0.05 eV on a centre and 1 point on a share nine times in ten, but another choice of orbitals often changes a share by 10 to 60% of itself, and typically moves a centre by 0.1 eV, or by 0.3 for an early metal's d and 0.7 for a metal's p."}, "notes": ["Our DFT code projects the states on free atoms' orbitals, made orthogonal by Löwdin's method, and our own script averages over energy, so counts and shares are approximate.", "A shell's centre is the mean energy of the middle 80% of its filled states, over all its element's atoms, and its marks are the means around their 10% and 90% points. Its count includes its share of the bonds, so a formally empty shell has one too.", "Energies are from the Fermi level, and states are counted down to −12 eV, or −17 for V 3d, Sb 5s and Sb 5p. A shell may have gaps between its marks, so its centre is a mean and needn't be a level. Weight in a distant band can pull a mark far out, and the centre too.", "Densities of states are of both spins, and are converged to about 5%, except beside narrow peaks and in dips. Those at the Fermi level are averaged over about 0.1 eV, so beside a steep edge they take in its tail.", "The rest of the states lies in shells that aren't named, such as most elements' outer s, or in no orbital, as between the atoms. Most metals' empty p shells aren't projected on, so their neighbours' counts and shares take in part of that weight.", "These states are calculated without spin–orbit coupling, which would split Au 5d and Sb 5p.", "The remaining notes are on the crystal's structure and ground state.", "r²SCAN can give a metal moments that are too large, or that the real one lacks, and can choose the wrong order."], "caution": "The crystal's structure or ground state is in some doubt; see the notes after the results.", "structure": {"cell": {"a": 4.949}, "sites": [["V", "6f", 0.247, 0, 0.5], ["Au", "1a", 0, 0, 0], ["Sb", "1b", 0.5, 0.5, 0.5]], "relaxed_in": "r²SCAN", "starting_structure": "a calculated one from the Open Quantum Materials Database"}, "values": {"filled_shells": {"V 3d": {"electrons_per_atom": 4.0, "centre_eV": -1.53, "lower_mark_eV": -4.1, "upper_mark_eV": -0.4}, "Au 5d": {"electrons_per_atom": 9.4, "centre_eV": -5.65, "lower_mark_eV": -6.0, "upper_mark_eV": -4.2}, "Sb 5s": {"electrons_per_atom": 1.5, "centre_eV": -11.1, "lower_mark_eV": -11.5, "upper_mark_eV": -7.6}, "Sb 5p": {"electrons_per_atom": 3.8, "centre_eV": -4.57, "lower_mark_eV": -6.2, "upper_mark_eV": -2.1}}, "states_at_the_fermi_level_per_eV_per_atom": 0.43, "mean_states_per_eV_per_atom_in_ranges_from_the_fermi_level": {"−1.5 to 0 eV": 1.21, "−0.3 to 0 eV": 0.84, "0 to 0.3 eV": 0.82, "0 to 1.5 eV": 0.86}, "shares_at_the_fermi_level_percent": {"V 3d": 85, "Au 5d": 2, "Sb 5p": 2, "the rest": 11}, "states_at_the_fermi_level_per_eV_per_atom_of_its_element": {"V 3d": 0.49, "Au 5d": 0.059, "Sb 5s": 0.006, "Sb 5p": 0.052}}, "ground_state": {"method": "r²SCAN", "program": "our DFT code", "energy_above_hull_meV_per_atom": 22, "magnetic_order": "antiferromagnetic"}, "notes_on_the_results": {"notes": ["Within 1.5 eV of the Fermi level the density of states, per eV and atom and averaged over about 0.1 eV, is highest (2.02) at the lower end of that range. Within 1.5 eV of the Fermi level it is lowest (0.11) at +0.40 eV.", "The remaining notes are on the crystal's structure and ground state.", "In its magnetic order, a distortion strains the crystal by up to 1.0% and shifts atoms by up to 0.04 Å, which is averaged out in the structure that is given."]}, "run_times": {"this_property": ["Our DFT code, r²SCAN single point with density of states (8 atoms, 7×7×7 k-mesh, 13×13×13 k-mesh for the density of states, spin-polarised): 82 s on 16 vCPUs (AMD EPYC)."]}}